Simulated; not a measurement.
{"formula": "YAu4Al8Si", "space_group": "I4/mmm", "property": "relaxed structure and formation energy", "method": {"name": "r²SCAN", "program": "our DFT code", "known_error": "On alloys and other crystals with few anions or none in our tests, it missed measured formation enthalpies by 0.05 eV per atom and volumes by 1.5% on average. Its competing phases and elements may have used any of our builds. Put on one zero, their energies agreed within 0.13 meV per atom in nine of ten, but about one magnetic run in fifty ended in another state."}, "notes": ["A learned potential took the relaxation's first steps, and DFT finished it. No distortion of lower symmetry was looked for, except any that an order of spins or orbitals brings, so the crystal may be unstable against one.", "The values with spin–orbit coupling rest on a further run, with no atom moved. All the others leave it out. In our tests on six compounds, our DFT code and VASP differed by 0.01 eV per atom on average in the coupling's effect on the formation energy.", "The hull is built from a list of measured and predicted phases of these elements, in the same method. Most of those were relaxed by a learned potential and then loosely by DFT, which in a few left the potential's cell as it was.", "In our tests the cohesive energies of 22 transition metals missed by 0.4 eV per atom on average, and a compound carries its elements' errors in proportion.", "The states at the Fermi level are averaged over about 0.1 eV.", "A label such as Au1 counts that element's sites, in the structure's order.", "The formation energy is relative to hcp Y (ferromagnetic in r²SCAN, unlike the real metal; the moments lower that metal by about 40 meV per Y atom), fcc Au, fcc Al and diamond Si.", "Our list of phases has no other structure of this formula, so none was compared."], "structure": {"cell": {"a": 5.97, "c": 28.731}, "sites": [["Y", "4d", 0, 0.5, 0.25], ["Au", "2a", 0, 0, 0], ["Au", "2b", 0, 0, 0.5], ["Au", "4e", 0, 0, 0.2079], ["Au", "8g", 0, 0.5, 0.1051], ["Al", "16m", 0.2499, 0.2499, 0.3433], ["Al", "16m", 0.2499, 0.2499, 0.4475], ["Si", "4e", 0, 0, 0.292]], "relaxed_in": "r²SCAN", "before_relaxation": {"source": "a guess, made by putting other elements into another crystal's structure, and relaxing or resizing it with learned potentials", "space_group": "I4/mmm", "cell": {"a": 6.003, "c": 28.718}, "sites": [["Y", "4d", 0, 0.5, 0.25], ["Au", "2a", 0, 0, 0], ["Au", "2b", 0, 0, 0.5], ["Au", "4e", 0, 0, 0.2078], ["Au", "8g", 0, 0.5, 0.106], ["Al", "16m", 0.2497, 0.2497, 0.3422], ["Al", "16m", 0.2498, 0.2498, 0.4475], ["Si", "4e", 0, 0, 0.2915]]}}, "values": {"formation_energy_eV_per_atom": -0.56, "energy_above_hull_meV_per_atom": 0, "cohesive_energy_eV_per_atom": 4.22, "band_gap_eV": 0.0, "states_at_fermi_level_per_eV_per_atom": 0.25, "unenhanced_sommerfeld_coefficient_mJ_per_K2_per_mol_of_atoms": 0.6, "density_g_per_cm3": 7.27, "volume_Å3_per_atom": 18.29, "magnetic_order": "none", "formation_energy_with_spin_orbit_eV_per_atom": -0.6, "band_gap_with_spin_orbit_eV": 0.0, "states_at_fermi_level_with_spin_orbit_per_eV_per_atom": 0.25, "dimensions_of_bonding": 3, "is_polar": false, "nearest_neighbours_Å": {"Au–Si": 2.42, "Au–Al": 2.57, "Y–Si": 3.22}, "neighbours": {"Y": "4 Si at 3.22 Å, 4 Au at 3.22 Å and 8 Al at 3.41 Å", "Au1, Au2 and Au4": "8 Al at 2.58 to 2.60 Å [cube]", "Au3": "1 Si at 2.42 Å, 4 Al at 2.57 Å and 4 Y at 3.22 Å", "Al1": "3 Au (1 at 2.57 and 2 at 2.58 Å), 1 Si at 2.57 Å, 5 Al (2 at 2.98 and 3 at 2.99 Å) and 2 Y at 3.41 Å", "Al2": "4 Au (1 at 2.59 and 3 at 2.60 Å) and 6 Al (2 at 2.98, 3 at 2.99 and 1 at 3.02 Å)", "Si": "1 Au at 2.42 Å, 4 Al at 2.57 Å and 4 Y at 3.22 Å"}, "lowest_mixture_of_other_formulas": [{"formula": "YAu2Al4Si", "space_group": "P4/nmm", "share_of_atoms": 0.571, "formation_energy_eV_per_atom": -0.608, "structure_is_by_analogy": true}, {"formula": "AuAl2", "space_group": "Fm-3m", "share_of_atoms": 0.429, "formation_energy_eV_per_atom": -0.483, "structure_is_from": "the Materials Project"}], "energy_above_that_mixture_meV_per_atom": -5}, "notes_on_the_results": {"notes": ["The relaxed crystal is itself among the listed phases, one built by analogy with a form of SmAu₄Al₈Si.", "No lower state came from starting with parallel spins."]}, "run_times": {"relaxation_and_ground_state": ["The learned potential PET-MAD, first guess at the structure, which DFT may not use (28 atoms): 11 s on 4 vCPUs (AMD EPYC).", "Our DFT code, r²SCAN single point, 2 runs (28 atoms): 18 s (72 k-points, light settings) and 24 s (25 k-points, spin-polarised) on 4 vCPUs (AMD EPYC).", "Our DFT code, r²SCAN single point, 3 runs (28 atoms): from 12 s (72 k-points, spin-polarised, light settings) to 16 s (243 k-points) on 16 vCPUs (AMD EPYC), summing to 42 s.", "Our DFT code, r²SCAN relaxation (28 atoms, 100 k-points, 5 steps): 20 s on 16 vCPUs (AMD EPYC).", "Our DFT code, r²SCAN single point with band energies (28 atoms, 100 k-points, bands at 60 k-points): 20 s on 16 vCPUs (AMD EPYC).", "Our DFT code, r²SCAN single point with density of states (28 atoms, 49 k-points, 392-point k-mesh for the density of states): 17 s on 16 vCPUs (AMD EPYC).", "Our DFT code, r²SCAN+SOC single point with density of states (28 atoms, 49 k-points, 392-point k-mesh for the density of states): 49 s on 16 vCPUs (AMD EPYC).", "Together these used 43 vCPU-minutes."]}}